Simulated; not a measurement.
{"material": "YS on 3C-SiC(110)", "family": "contacts to silicon carbide", "design": {"semiconductor": "3C-SiC", "face": "(110)", "contact": "YS"}, "name": "YS on 3C-SiC(110)", "semiconductor": "3C-SiC", "semiconductor_face": "(110)", "contact": "YS", "contact_structure": "relaxed from COD 1539528", "contact_space_group": "Fm-3m", "spin": "none, so any magnetic order is left out", "terminating_element": null, "segregated_element": null, "method": "Periodic cells of alternating semiconductor and contact, each with two interfaces and its own orientation of the contact, which takes the strain. The learned potential PET-MAD chose each cell's endings and arrangement. Our DFT code then relaxed all but the semiconductor's middle in r²SCAN (PAW, 480 eV). A barrier joins r²SCAN's Fermi level to the bulk's HSE06 band edges through the electrostatic potential in that middle, with spin–orbit coupling in the valence edge. It and the interface energy are means of the cell's two interfaces. The interface energy is against the bulk semiconductor and the strained contact, whose strain energy is the learned potential's, at the chemical potentials given, which are in the middle of any range that is left free, and against the pure element for any added atoms. That with no reservoir has each cell at the potentials that favour it least, of those that the two crystals allow. A relaxation has settled once its forces are under 0.12 eV/Å and the next step promises under 0.03 eV, or once they are under 0.35 eV/Å and two steps have gained under 0.03 eV.", "check_against_measurements": {"summary": "This method failed its comparison with measurements on such contacts. Against 8 published barriers of cleanly laid or reacted contacts on bare 6H-SiC, it was 0.39 eV off (root mean square), and 0.18 eV too high on average. Seven more, on oxygen-covered 3C-SiC, were 0.71 eV too low. Over all 15, the difference between two contacts was 0.51 eV off, which is worse than the 0.41 eV of predicting none, and had the right sign in only 12 of 23 pairs that differ by 0.2 eV or more. Most compounds, and interface energies, are unchecked. The calculated gaps are 0.11 to 0.14 eV under the measured ones in Hara's thesis (Kyoto University). So these values are this method's, and aren't known to be a real contact's.", "properties": {}}, "notes": ["with one cell, the barrier is that of the arrangement found, and another search could give a different one", "every interface is clean and at 0 K; the search lets the outer 3 to 4 Å of each crystal mix, which for a reactive metal can take up most or all of the contact, as that may be only 11 Å thick", "the search is short and can miss the lowest arrangement, and the barriers have no image lowering or band bending", "the k-mesh is shifted to leave out the zone's centre, so states at a band's very edge aren't sampled; a negative barrier means that the Fermi level lies in the band, and its size is rough", "VASP supplied the band edges' small steps from the k-mesh to the true extrema, and the spin–orbit shift"], "electron_barrier_eV": 0.4, "hole_barrier_eV": 1.82, "hse06_band_gap_eV": 2.22, "interface_energy_J_per_m2": 2.04, "interface_energy_with_no_reservoir_J_per_m2": 3.55, "values_are": "means over the cells", "cells_without_a_result": 0, "barrier_standard_error_eV": 0.36, "barrier_standard_error_is": "from the difference between a cell's two interfaces", "chemical_potentials_against_the_elements_eV": {"Si": -0.36, "C": -0.36, "Y": -2.28, "S": -2.28}, "cells": [{"contact_face": "(110)", "contact_strains_percent": [-3.5, -3.5], "area_angstrom2": 40.2, "formula": "C38S17Si40Y14", "electron_barrier_eV": 0.4, "hole_barrier_eV": 1.82, "interface_energy_J_per_m2": 2.04, "rough_electron_barriers_at_the_semiconductors_upper_and_lower_faces_from_the_field_in_its_middle_eV": [0.77, 0.04], "k_mesh": [6, 4, 1], "largest_force_eV_per_angstrom": 0.107, "relaxation_settled": true, "thickest_mixed_layer_angstrom": 0.0, "contact_atoms": 31, "contact_atoms_over_3.6_angstrom_from_the_semiconductors": 24, "structure_from_the_learned_potential": {"lattice_angstrom": [[3.079, 4.354, 0.0], [-6.157, 4.354, 0.0], [1.835, 1.196, 39.497]], "species": ["S", "S", "Y", "Y", "S", "S", "Y", "S", "S", "Y", "C", "Si", "Si", "C", "C", "Si", "Si", "Si", "C", "Si", "C", "C", "C", "Si", "Si", "Si", "C", "Si", "C", "Si", "C", "Si", "C", "Si", "C", "Si", "C", "Si", "C", "Si", "C", "Si", "C", "Si", "C", "Si", "C", "Si", "C", "Si", "C", "Si", "C", "Si", "C", "Si", "C", "Si", "C", "Si", "C", "Si", "C", "Si", "C", "Si", "C", "Si", "C", "Si", "C", "Si", "C", "Si", "Si", "C", "C", "C", "Si", "Si", "C", "Si", "C", "Si", "C", "Si", "Si", "C", "Y", "S", "Y", "S", "S", "Y", "Y", "S", "S", "Y", "Y", "S", "S", "Y", "Y", "S", "S", "Y", "Y", "S", "S"], "cartesian_positions_angstrom": [[0.409, 4.31, -16.51], [-2.69, 6.431, -16.471], [-1.136, 2.145, -16.166], [-4.22, 4.231, -15.929], [0.489, 1.295, -14.312], [-2.758, 2.907, -14.215], [-1.4, 1.358, -12.44], [-0.716, 4.088, -11.779], [-2.341, 8.006, -11.588], [-3.098, 4.868, -10.582], [-1.508, 1.148, -10.011], [-0.055, 4.648, -9.778], [0.056, 0.194, -9.767], [-3.07, 3.363, -8.567], [-3.078, 7.497, -8.522], [-1.566, 2.263, -8.516], [1.428, 2.107, -8.48], [-1.398, 6.502, -8.474], [-0.013, 3.306, -8.477], [-3.074, 4.366, -6.979], [-1.532, 1.108, -6.961], [-4.644, 5.416, -6.924], [-1.522, 5.447, -6.919], [3.058, 4.31, -6.917], [0.013, 4.368, -6.895], [-1.532, 6.536, -5.384], [-3.076, 3.278, -5.411], [-4.625, 6.518, -5.382], [-3.088, 7.604, -5.383], [-1.538, 2.181, -5.394], [0.008, 3.262, -5.386], [-3.079, 4.354, -3.848], [-1.539, 5.442, -3.848], [-6.157, 4.354, -3.848], [-4.618, 5.442, -3.848], [0.0, 4.354, -3.848], [-1.539, 1.088, -3.848], [-1.539, 6.531, -2.309], [-3.079, 3.265, -2.309], [-4.618, 6.531, -2.309], [-3.079, 7.619, -2.309], [-1.539, 2.177, -2.309], [0.0, 3.265, -2.309], [-3.079, 4.354, -0.77], [-1.539, 5.442, -0.77], [-6.157, 4.354, -0.77], [-4.618, 5.442, -0.77], [0.0, 4.354, -0.77], [-1.539, 1.088, -0.77], [-1.539, 6.531, 0.77], [-3.079, 3.265, 0.77], [-4.618, 6.531, 0.77], [-3.079, 7.619, 0.77], [-1.539, 2.177, 0.77], [0.0, 3.265, 0.77], [-3.079, 4.354, 2.309], [-1.539, 5.442, 2.309], [-6.157, 4.354, 2.309], [-4.618, 5.442, 2.309], [0.0, 4.354, 2.309], [-1.539, 1.088, 2.309], [-1.539, 6.531, 3.848], [-3.079, 3.265, 3.848], [-4.618, 6.531, 3.848], [-3.079, 7.619, 3.848], [-1.539, 2.177, 3.848], [0.0, 3.265, 3.848], [-3.077, 4.356, 5.404], [-1.533, 5.44, 5.385], [-6.149, 4.36, 5.383], [-4.614, 5.455, 5.407], [-0.009, 4.342, 5.385], [-1.549, 1.074, 5.378], [-1.528, 6.54, 6.914], [-1.561, 2.136, 6.913], [-3.062, 7.625, 6.907], [-0.023, 3.239, 6.925], [-3.073, 3.278, 6.968], [1.549, 2.183, 6.983], [-6.015, 4.342, 8.45], [-1.558, 5.478, 8.477], [-0.114, 4.295, 8.478], [1.54, 5.329, 8.498], [-3.111, 4.426, 8.544], [-4.603, 5.534, 8.561], [-1.455, 2.381, 9.753], [-1.676, 6.796, 9.871], [-3.043, 3.313, 10.052], [1.658, 2.661, 10.65], [-0.824, 1.308, 11.521], [-3.034, 2.741, 12.358], [-0.9, 4.522, 13.064], [-3.862, 6.441, 13.156], [0.692, 3.294, 14.852], [-2.38, 5.507, 15.083], [-3.887, 3.306, 15.109], [-0.872, 1.139, 15.184], [-5.459, 4.402, 17.123], [-2.375, 2.219, 17.168], [-0.805, 4.375, 17.059], [-3.959, 6.607, 17.054], [0.695, 3.31, 19.129], [-2.383, 5.488, 19.087], [-3.931, 3.318, 19.103], [-0.83, 1.124, 19.118], [-2.39, 2.229, 21.07], [-5.451, 4.382, 21.095], [-3.897, 6.551, 21.225], [-0.874, 4.424, 21.217]]}, "structure_relaxed_in_r2scan": {"lattice_angstrom": [[3.079, 4.354, 0.0], [-6.157, 4.354, 0.0], [1.851, 1.21, 39.498]], "species": ["S", "S", "Y", "Y", "S", "S", "Y", "S", "S", "Y", "C", "Si", "Si", "C", "C", "Si", "Si", "Si", "C", "Si", "C", "C", "C", "Si", "Si", "Si", "C", "Si", "C", "Si", "C", "Si", "C", "Si", "C", "Si", "C", "Si", "C", "Si", "C", "Si", "C", "Si", "C", "Si", "C", "Si", "C", "Si", "C", "Si", "C", "Si", "C", "Si", "C", "Si", "C", "Si", "C", "Si", "C", "Si", "C", "Si", "C", "Si", "C", "Si", "C", "Si", "C", "Si", "Si", "C", "C", "C", "Si", "Si", "C", "Si", "C", "Si", "C", "Si", "Si", "C", "Y", "S", "Y", "S", "S", "Y", "Y", "S", "S", "Y", "Y", "S", "S", "Y", "Y", "S", "S", "Y", "Y", "S", "S"], "cartesian_positions_angstrom": [[0.394, 4.292, -16.501], [-2.706, 6.425, -16.439], [-1.151, 2.131, -16.164], [-4.234, 4.228, -15.942], [0.448, 1.242, -14.291], [-2.791, 2.885, -14.212], [-1.448, 1.359, -12.448], [-0.714, 4.064, -11.786], [-2.315, 7.949, -11.563], [-3.103, 4.838, -10.576], [-1.515, 1.148, -10.014], [-0.044, 4.634, -9.787], [0.032, 0.176, -9.775], [-3.066, 3.36, -8.559], [-3.073, 7.524, -8.504], [-1.558, 2.264, -8.516], [1.455, 2.113, -8.482], [-1.416, 6.518, -8.472], [-0.004, 3.304, -8.475], [-3.071, 4.368, -6.977], [-1.53, 1.108, -6.956], [-4.634, 5.427, -6.92], [-1.522, 5.452, -6.918], [3.068, 4.329, -6.911], [0.014, 4.37, -6.9], [-1.53, 6.535, -5.384], [-3.074, 3.278, -5.408], [-4.622, 6.52, -5.381], [-3.084, 7.608, -5.385], [-1.538, 2.18, -5.394], [0.007, 3.264, -5.387], [-3.079, 4.354, -3.848], [-1.539, 5.442, -3.848], [-6.157, 4.354, -3.848], [-4.618, 5.442, -3.848], [0.0, 4.354, -3.848], [-1.539, 1.088, -3.848], [-1.539, 6.531, -2.309], [-3.079, 3.265, -2.309], [-4.618, 6.531, -2.309], [-3.079, 7.619, -2.309], [-1.539, 2.177, -2.309], [0.0, 3.265, -2.309], [-3.079, 4.354, -0.77], [-1.539, 5.442, -0.77], [-6.157, 4.354, -0.77], [-4.618, 5.442, -0.77], [0.0, 4.354, -0.77], [-1.539, 1.088, -0.77], [-1.539, 6.531, 0.77], [-3.079, 3.265, 0.77], [-4.618, 6.531, 0.77], [-3.079, 7.619, 0.77], [-1.539, 2.177, 0.77], [0.0, 3.265, 0.77], [-3.079, 4.354, 2.309], [-1.539, 5.442, 2.309], [-6.157, 4.354, 2.309], [-4.618, 5.442, 2.309], [0.0, 4.354, 2.309], [-1.539, 1.088, 2.309], [-1.539, 6.531, 3.848], [-3.079, 3.265, 3.848], [-4.618, 6.531, 3.848], [-3.079, 7.619, 3.848], [-1.539, 2.177, 3.848], [0.0, 3.265, 3.848], [-3.078, 4.357, 5.407], [-1.535, 5.442, 5.382], [-6.147, 4.36, 5.385], [-4.614, 5.458, 5.404], [-0.01, 4.345, 5.386], [-1.546, 1.075, 5.375], [-1.532, 6.546, 6.914], [-1.558, 2.142, 6.907], [-3.062, 7.634, 6.901], [-0.022, 3.248, 6.925], [-3.071, 3.278, 6.965], [1.553, 2.192, 6.984], [-6.013, 4.351, 8.457], [-1.564, 5.493, 8.471], [-0.106, 4.332, 8.463], [1.546, 5.345, 8.49], [-3.107, 4.428, 8.546], [-4.593, 5.544, 8.558], [-1.474, 2.368, 9.762], [-1.681, 6.784, 9.887], [-3.054, 3.296, 10.049], [1.666, 2.704, 10.63], [-0.83, 1.282, 11.524], [-3.06, 2.72, 12.342], [-0.902, 4.487, 13.055], [-3.882, 6.434, 13.137], [0.694, 3.287, 14.834], [-2.393, 5.498, 15.057], [-3.88, 3.283, 15.102], [-0.873, 1.132, 15.211], [-5.45, 4.386, 17.12], [-2.384, 2.214, 17.166], [-0.825, 4.375, 17.046], [-3.951, 6.59, 17.042], [0.698, 3.298, 19.111], [-2.39, 5.484, 19.132], [-3.93, 3.308, 19.12], [-0.837, 1.119, 19.131], [-2.403, 2.233, 21.11], [-5.443, 4.377, 21.117], [-3.899, 6.55, 21.263], [-0.87, 4.414, 21.244]]}}], "notes_on_the_results": {"notes": ["the search could add or remove atoms at the chemical potentials given, as if from a reservoir, and the interface energy includes what that gained; had the two crystals been their only source, with pure elements left over, the same cells would give 3.55 J/m², or less if those elements reacted in turn"]}, "run_times": ["structure search with the learned potential PET-MAD (109 atoms): 491 s on 16 vCPUs (AMD EPYC).", "r²SCAN relaxation in our DFT code (109 atoms): 95 s on 16 vCPUs (Intel Xeon).", "r²SCAN single point in our DFT code (109 atoms): 231 s on 16 vCPUs (Intel Xeon)."]}